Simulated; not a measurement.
{"formula": "CoCr(BO3)2", "space_group": "R-3", "property": "phonon spectrum", "method": {"name": "harmonic phonons by finite displacements in r²SCAN+U", "program": "The DFT code for the forces and phonopy 4.13 for the interpolation, with our own scripts for the force constants and sums", "known_error": "Our tests against measurement had no spectrum whose electrons changed their state."}, "notes": ["Wavevectors q are in the reciprocal axes of the conventional cell.", "The remaining notes are on the crystal's structure and ground state.", "In our tests on oxides, the gap in r²SCAN with a U missed measured ones by 0.5 eV on average, and was about as often too wide as too narrow.", "r²SCAN+U can choose the wrong magnetic order, or give one to a crystal that really has none."], "caution": "Some of these results are doubtful; see the notes after them.", "values": {"has_imaginary_modes": null, "highest_frequency_cm-1": null, "mean_frequency_cm-1": null, "zero_point_energy_meV_per_atom": null, "vibrational_entropy_J_per_K_mol_atoms": null, "isochoric_heat_capacity_J_per_K_mol_atoms": null}, "structure": {"cell": {"a": 4.525, "c": 14.041}, "sites": [["Co", "3a", 0, 0, 0], ["Cr", "3b", 0, 0, 0.5], ["B", "6c", 0, 0, 0.2535], ["O", "18f", 0.0059, 0.3067, 0.748]], "relaxed_in": "r²SCAN+U (U = 2.3 eV on Co and 1 eV on Cr)", "starting_structure": "a calculated one from the Open Quantum Materials Database"}, "ground_state": {"method": "r²SCAN+U", "program": "dft", "energy_above_hull_meV_per_atom": 30, "magnetic_order": "antiferromagnetic"}, "notes_on_the_results": {"notes": ["Those differ slightly, which adds to the error of any difference between the runs, and can by itself fail a check.", "The spectrum isn't settled, since shifts of the atoms by about 0.003 Å changed the energy or the moments by more than harmonic forces allow.", "So the following numbers, which the forces give all the same, don't count as values. They may be far off, and show neither that the crystal is stable nor that it would distort. They were found by frozen waves at 8 distinct wavevectors, interpolated by phonopy from a superlattice that is at least 9 Å across. Its magnetic state has less symmetry than its space group, as has any distortion that comes with it, which can split modes, and where it makes two kinds of one named point, the softer is listed. The lowest mode is 177 cm⁻¹ at q = (0, 0, 3/2).", "At Γ the optical modes are at 287, 289, 308, 318, 333, 337, 340, 381, 403, 433, 456, 471, 496, 500, 527, 675, 680, 694, 694, 702, 735, 930, 961, 1235, 1236, 1262 and 1274 cm⁻¹. That is without the field of a longitudinal wave, with which the highest is 1343 cm⁻¹. The whole spectrum's top is 1346 cm⁻¹.", "On the zone's boundary, where a wave doubles the cell, the lowest mode at each point is 177 cm⁻¹ at q = (0, 0, 3/2), 191 cm⁻¹ at q = (1/2, 0, 1/2) and 201 cm⁻¹ at q = (0, 1/2, 1). The softest has 46% of its kinetic energy on Co and 45% on O, and moves the atoms mostly perpendicular to c. Co moves furthest.", "The sums over the zone give a mean frequency of 585 cm⁻¹, a zero-point energy of 108.7 meV per atom, and at 298 K an entropy of 10.6 and a heat capacity of 14.4 J/(K·mol of atoms). The lowest gap in the spectrum runs from 534 to 656 cm⁻¹."]}, "run_times": {"this_property": ["r²SCAN+U single point, 138 runs (spin-polarised): from 62 s (20 atoms, 192 k-points) to 11 min (40 atoms, 96 k-points) on 16 vCPUs (AMD EPYC), summing to 14 h.", "r²SCAN+U single point, with its SCF unconverged, 25 runs (spin-polarised): from 7.4 min (20 atoms, 192 k-points) to 34 min (40 atoms, 96 k-points) on 16 vCPUs (AMD EPYC), summing to 8.5 h.", "r²SCAN+U single point (20 atoms, 192 k-points, spin-polarised): 15 min on 16 vCPUs (AMD EPYC).", "r²SCAN+U single point, 12 runs (40 atoms, 96 k-points, spin-polarised): 14 to 26 min each on 32 vCPUs, summing to 4.2 h.", "PBEsol+U single point (20 atoms, 64 k-points, spin-polarised): 33 s on 4 vCPUs (AMD EPYC).", "PBEsol+U single point (20 atoms, 224 k-points, spin-polarised): 16 s on 16 vCPUs (AMD EPYC).", "PBEsol+U relaxation (20 atoms, 64 k-points, spin-polarised, 5 steps): 17 s on 16 vCPUs (AMD EPYC).", "PBEsol+U single point with band energies, 2 runs (20 atoms, 224 k-points, spin-polarised): 17 s (bands at 30 k-points) and 18 s (bands at 195 k-points) on 16 vCPUs (AMD EPYC).", "PBEsol+U DFPT permittivity and Born charges with their ground state (20 atoms, 90 k-points, further k-points of its own for the field's response, spin-polarised): 39 s on 16 vCPUs (AMD EPYC).", "phonopy, phonon spectrum and thermal properties from given force constants (10 atoms): 6 s on 4 vCPUs (Intel Xeon).", "Together these used 506 vCPU-hours."]}}